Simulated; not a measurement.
{"formula": "BaZrN2", "space_group": "P4/nmm", "property": "point defect", "of": {"defect": "Nb on Zr's site"}, "method": {"name": "r²SCAN supercell at one k-point, searched from several starting structures in PBEsol, relaxed in VASP, given its energies by single points in our DFT code, corrected for its size, and set against HSE06's band edges", "program": "VASP 6.6.1 for the supercells' structures, with our DFT code for their energies, our DFT code for the band edges and the permittivity, and pydefect 0.10.1 for the correction", "known_error": "Twenty donors' levels were 0.15 eV from measured ones on average, but the seven deeper than 0.1 eV were 0.4 off and the worst 1.4; formation energies were 0.5 eV off for Schottky and Frenkel pairs, nearly all in halides, and a like calculation of neutral oxygen vacancies was 0.8 eV off. All those tests but the oxygen vacancies' had VASP's energies for the supercells, and not our DFT code's. The cells weren't relaxed again in our DFT code, which would usually change the energies only slightly."}, "notes": ["Charges from +1 to −1 were calculated, in a supercell of 64 atoms whose images lie 11.8 Å apart. There, at one mean-value k-point, away from Γ, VASP relaxed eight defect structures with PBEsol, and then, with r²SCAN, the best at each charge that the defect held. A relaxation stops, often at its first step in the second functional, once it is predicted to gain under 4 meV more in the first or 8 meV in the second, and that gain is counted. One that runs out of steps may have up to 50 meV left. The size correction (after Kumagai and Oba) uses a static permittivity of 22 to 34 by axis.", "Only the nearest neighbours are listed, so longer bonds may be left out.", "The remaining notes are on the crystal's structure and ground state.", "The gap in r²SCAN is typically 20 to 30% too narrow, by our tests."], "caution": "Some of these results are doubtful; see the notes after them.", "structure": {"origin_choice": 2, "cell": {"a": 4.17, "c": 8.404}, "sites": [["Ba", "2c", 0.25, 0.25, 0.3481], ["Zr", "2c", 0.25, 0.25, 0.9124], ["N", "2a", 0.75, 0.25, 0], ["N", "2c", 0.25, 0.25, 0.6755]], "relaxed_in": "r²SCAN", "starting_structure": "a calculated one from the Materials Project"}, "values": {"host_band_gap_eV": 2.07, "stable_charges": [1, 0], "further_charges_may_be_stable": true, "transition_levels": [{"charges": "+1/0", "above_valence_band_eV": 2.06, "below_conduction_band_eV": 0.0, "kind": "shallow donor"}], "formation_energy_with_fermi_level_at_valence_band_top_eV": {"+1": -1.58, "0": 0.48}, "formation_energy_with_fermi_level_in_mid_gap_eV": -0.55, "growth_for_these_energies": {"favours_the_defect": "most", "chemical_potentials_from_elements_at_0_K_eV": {"Nb": -2.06, "Zr": -2.88}, "in_equilibrium_with": ["solid ZrN from our own calculations", "solid Ba₂NbN₃ from the Materials Project"]}}, "ground_state": {"method": "r²SCAN", "program": "our DFT code", "energy_above_hull_meV_per_atom": 0, "magnetic_order": "none"}, "notes_on_the_results": {"notes": ["Aligned by the mean electrostatic potential, HSE06's valence-band top lies 0.48 eV below r²SCAN's, and its conduction-band bottom 0.15 eV above r²SCAN's, whose gap is 1.43 eV with the supercell's settings. Unless it is said below, a deep level stays put while those edges move, so its depth changes by that edge's shift.", "The formation energies and levels are from single points in our DFT code with r²SCAN, at the same k-point, on the structures that VASP relaxed: the perfect cell's and the defect's at a charge of +1. The elements' energies are our DFT code's too, as the chemical potentials are. The structures, the spins, the orbitals that decide which states count and the band masses are VASP's. So are r²SCAN's own gap and band edges above.", "The level (+1/0) is shallow: no deeper state of its electron was found by a search that began in PBEsol, and a hydrogen-like model with a calculated band mass of 0.33 free-electron masses binds it by under 0.01 eV.", "At a charge of +1, it has 5 N at 1.86 to 2.14 Å, where Zr had 5 N at 1.99 to 2.21 Å.", "Where Nb has a partly filled d or f shell, its levels are less sure, since r²SCAN misplaces such a shell. At a charge of −1 the extra electrons spread widely from each of the search's usual starting structures that settled in PBEsol, whose conduction band lies too low. So four distorted starting structures were relaxed again at a k-point where that band lies 0.87 eV higher. None gave a settled structure with those electrons localised in the gap. A DX centre isn't ruled out.", "N₂ is taken as no richer than at 1000 K and 1 bar, and all else is at 0 K. With the Fermi level less than 1.58 eV above the valence-band top its energy is below zero, so it would form until it had pushed the Fermi level back.", "The remaining notes are on the crystal's structure and ground state.", "Learned potentials relaxed some other structures of this formula and put them higher, and DFT didn't calculate them, so one may still be lower."]}, "run_times": {"this_property": ["Our DFT code, r²SCAN single point, 3 runs: from 3 s (8 atoms, 64 k-points) to 32 s (64 atoms, 1 k-point) on 4 vCPUs (Intel Xeon), summing to 57 s.", "Our DFT code, HSE06 single point with band energies (8 atoms, 128 k-points, bands at 1 k-point): 24 s on 16 vCPUs (AMD EPYC).", "Our DFT code, r²SCAN single point with band energies (8 atoms, 128 k-points, bands at 4 k-points): 4 s on 4 vCPUs (Intel Xeon 6975P-C).", "Our DFT code, r²SCAN DFPT Γ-point phonons, permittivity and Born charges with their ground state (8 atoms, 144 k-points, further k-points of its own for the field's response): 68 s on 4 vCPUs (Intel Xeon 6975P-C).", "pydefect, finite-size charge corrections, 7 runs: 2 s each on 4 vCPUs, summing to 14 s.", "Its runs, timed or not, include those on the perfect crystal, and any on an element, but not those behind its hull of competing phases."]}}